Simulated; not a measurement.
{"formula": "Mn2PtSe6", "space_group": "C2/m", "property": "electric field gradients and quadrupole couplings", "method": {"name": "r²SCAN+rVV10", "program": "dft", "known_error": "In our tests on 74 crystals, none a known magnet or with a U, 83 quadrupole couplings lay typically 10% from the measured ones, but small ones can be far off, and in four salts with nearly degenerate d orbitals Fe's Mössbauer splittings were mostly 1.6 to 3 times too large."}, "notes": ["The gradients are for atoms at rest. Vzz is the tensor's principal value of largest size. A coupling is the size of eQVzz/h, for the isotope's tabulated quadrupole moment Q (Stone, IAEA, INDC(NDS)-0833, 2021). A site's number counts its element's sites in the structure's order.", "Spin–orbit coupling is left out, which can move the gradients at and beside Pt. In our tests it moved some heavy elements' by next to nothing, and Bi's in Bi₂Se₃ by over half.", "The gradients are those of the magnetic state, whose order, uneven filling of the orbitals or slight distortion can give a site a gradient or an asymmetry that the structure's symmetry forbids. Where it makes a site's atoms differ, the largest is given. An NQR line leaves out the hyperfine field of that order, which would split it.", "The remaining notes are on the crystal's structure and ground state.", "The ground state's band edges weren't searched for again with spin–orbit coupling, so its gap with that may be too wide. The ground state's two gaps alone don't show whether spin–orbit coupling has inverted the bands.", "r²SCAN+rVV10 can choose the wrong magnetic order, or give one to a crystal that really has none."], "caution": "Some of these results are doubtful; see the notes after them.", "values": {"sites": {"Mn": {"Vzz_1e21_V_per_m2": 0.52, "asymmetry": 0.03, "Vzz_axis": "at 46° to its shortest bond (to Se)", "isotope": "55Mn", "quadrupole_coupling_size_MHz": 4.15, "highest_NQR_line_MHz": 1.24}, "Pt": {"Vzz_1e21_V_per_m2": null}, "Se1": {"Vzz_1e21_V_per_m2": 12.5, "asymmetry": 0.31}, "Se2": {"Vzz_1e21_V_per_m2": -1.76, "asymmetry": 0.46}, "Se3": {"Vzz_1e21_V_per_m2": -12.5, "asymmetry": 0.41}}}, "structure": {"cell": {"a": 15.77, "b": 3.601, "c": 7.211, "beta": 104.14}, "sites": [["Mn", "4i", 0.3316, 0, 0.6649], ["Pt", "2a", 0, 0, 0], ["Se", "4i", 0.1641, 0, 0.0948], ["Se", "4i", 0.1696, 0, 0.5735], ["Se", "4i", 0.4939, 0, 0.7567]], "relaxed_in": "r²SCAN+rVV10", "starting_structure": "a calculated one from the Alexandria database"}, "ground_state": {"method": "r²SCAN+rVV10", "program": "dft", "energy_above_hull_meV_per_atom": 21, "magnetic_order": "antiferromagnetic"}, "notes_on_the_results": {"notes": ["In 10²¹ V/m², Vzz comes out as −4.21 (asymmetry 0.90) at Pt. That isn't given as a value, since it's what is left of large parts that cancel, on which our codes have disagreed.", "By Löwdin's projections, Mn's d orbitals hold 5.42 electrons, and dxy + dx²−y² − (dxz + dyz)/2 − dz² is +0.01, with z along the axis of Vzz. These counts move charge from anions to cations, so they compare only between sites with like neighbours, and to about 0.03 electron. A positive imbalance makes Vzz more positive, but uneven p orbitals, which aren't counted, often outweigh it.", "Where the asymmetry is near 1, Vzz's sign and axis say little.", "The remaining notes are on the crystal's structure and ground state.", "Calculated moments can open a gap as narrow as this crystal's in one that is really a metal, as r²SCAN's do in TaSe₂, though a real gap may also be wider."]}, "run_times": {"this_property": ["r²SCAN+rVV10 single point with electric field gradients (18 atoms, 300 k-points, spin-polarised): 69 s on 16 vCPUs (AMD EPYC).", "r²SCAN+rVV10 single point (18 atoms, 300 k-points, spin-polarised): 98 s on 16 vCPUs (AMD EPYC).", "Together these used 45 vCPU-minutes."]}}